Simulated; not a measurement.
{"property": "adsorption energy", "adsorbate": "SiMeCl3", "adsorbate_name": "trichloro(methyl)silane", "adsorbate_formula": "CH3Cl3Si", "surface": "bare α-Al₂O₃(0001)", "series": ["Adsorption of the methylchlorosilanes on bare α-Al₂O₃(0001), changing the number of Cl", "Adsorption of SiMeCl3 on bare oxides, changing the oxide", "Adsorption of SiMeCl3 on α-Al₂O₃(0001), changing how the surface is ended"], "definition": "The energy of the slab with one adsorbate, less those of the relaxed clean slab and the free adsorbate, so that a negative one means binding. It has no zero-point, thermal or spin–orbit term.", "method": "Plane-wave PAW DFT, with a dipole correction and Gaussian smearing of 0.01 eV, extrapolated to none. r²SCAN+rVV10 relaxed the slabs at a cutoff of 570 eV with the Γ point. rev-vdW-DF2, RPBE-D3, HSE06-D3 and ωB97M-V are self-consistent single points on those structures, at 510 eV (570 for ωB97M-V). D3 is the dftd3 library's, with zero damping for RPBE and Becke–Johnson damping for HSE06. The free adsorbate is in a box, at Γ. The DFT code's cutoffs are the middle of a smooth edge, and its single points have its search for lower electronic states. The slab's runs have no spin, and that with the adsorbate was tested for a magnetic state.", "slab": "The slab was cut from the bulk crystal, with 4 Al–O₃–Al layers, of which the lowest is held. Its back is bare and relaxed. Its cell has 56 Al and 84 O, and one adsorbate on one side, which is 0.73 per nm².", "search": "The learned potential PET-MAD with D3 and another learned potential proposed poses from 240 starts and 48 further moves. DFT took a few steps in 13 trials, and went on to relax 7. The search was for the whole molecule, and didn't look for its reactions, whose products may lie much lower. Starts were put in contact, so a barrier may lie between the gas and a structure here.", "known_errors": "Against 25 measured energies of small molecules on bare MgO, TiO₂ and ZnO, r²SCAN+rVV10 passed our check. It missed them by 0.12 eV on average (20% of their mean), always binding too strongly, and changes between like cases by 0.08 eV (23%). The other methods' errors in the energies were 9% in rev-vdW-DF2, 17% in RPBE-D3, 24% in HSE06-D3 and 19% in ωB97M-V. None of those adsorbates had Cl or Si, so this case counts as unchecked. In 76 adsorptions of molecules on silicon and, less often, its oxide and nitride, mostly weak ones, the mean differences from our values corrected to CCSD(T) were 8% (0.05 eV) for r²SCAN+rVV10, 10% for rev-vdW-DF2, 12% for ωB97M-V, 15% for RPBE-D3 and 17% for HSE06-D3. In 70 random cases, two searches that were at least as thorough as this one differed by over 0.05 eV in five (by up to 1.2 eV, or about 50%), and in a sixth only one of them found a minimum with the molecule whole. So a lower structure is missed in a few per cent or more. In 25 cases, 1.3 to 2 times the area moved the energy by 0.02 eV on average (1%), and 0.19 at most. In 27 cases on nine crystalline faces, a slab half as thick again moved it by 0.01 eV on average (1%) and 0.08 at most, but on rutile TiO₂(110) the thickness moved it by up to 0.3 eV (12%).", "adsorption_energy_eV": {"r²SCAN+rVV10": -0.92, "rev-vdW-DF2": -0.81, "RPBE-D3": -0.86, "HSE06-D3": -1.11, "ωB97M-V": -0.94}, "agreement": "The 5 functionals agree on the sign. They span 0.30 eV, or 33% of r²SCAN+rVV10's value.", "lower_product_from_another_start": {"about": "So in r²SCAN+rVV10 the whole adsorbate is at best metastable. The barrier to this wasn't calculated and may be high, and other products may lie lower.", "binding": "It is split into CH3Cl2Si (bonded to the surface's Al and O) and Cl (bonded to the surface's Al). Within the adsorbate 1 Si–Cl bond opened. Within the slab 3 Al–O bonds formed.", "energy_from_the_same_zero_eV": {"r²SCAN+rVV10": -2.46, "rev-vdW-DF2": -2.21, "RPBE-D3": -2.26, "HSE06-D3": -2.7, "ωB97M-V": -2.5}}, "log10_of_the_desorption_rate_per_s": {"about": "Only an estimate, which takes the binding energy for the barrier. Its prefactor of 1e16 per second is assumed, and could be off by two or three powers of ten. Each 0.1 eV of error in the energy is about another, and r²SCAN+rVV10 mostly binds too strongly, so the true rate is probably higher, and may lie outside the range. A reaction may come first.", "150 °C": {"r²SCAN+rVV10": 5, "range_over_the_functionals": [3, 6]}, "300 °C": {"r²SCAN+rVV10": 8, "range_over_the_functionals": [6, 9]}}, "in_r²SCAN+rVV10": {"geometry": {"about": "A bond here is a distance within 0.4 Å of the sum of two covalent radii, or 0.3 Å with H.", "binding": "1 of its Cl is bonded to 1 Al of the surface.", "bonds_to_the_surface": {"adsorbate Cl (which had bonds to 1 Si) to surface Al (which had bonds to 3 O)": {"ang": [2.42], "bond_index_ICOBI": [0.41]}}, "height_of_its_lowest_Cl_over_the_outermost_Al_and_O_ang": 2.76, "its_most_changed_bonds_free_and_adsorbed_ang": {"Si–Cl": [[2.04, 2.117], [2.04, 2.022], [2.039, 2.033]], "Si–C": [[1.838, 1.821]], "C–H": [[1.091, 1.095], [1.091, 1.092], [1.091, 1.092]]}, "largest_move_in_the_slab_but_for_H_ang": {"Al": 0.24}, "shortest_distance_to_its_periodic_images_ang": 8.61}, "parts_of_the_energy_eV": {"straining_the_slab": 0.16, "straining_the_adsorbate": 0.08, "joining_the_two_in_those_shapes": -1.16}, "rVV10's_term_within_the_whole_eV": -0.35, "bader_charges_e": {"net_on_the_adsorbate's_atoms": 0.0, "at_its_closest_bonds_before_and_after": {"adsorbate Cl (which had bonds to 1 Si)": [-0.78, -0.8], "surface Al (which had bonds to 3 O)": [2.55, 2.56]}}, "dipole_of_the_free_adsorbate_debye": 1.95, "shift_of_the_vacuum_level_on_adsorption_eV": -0.29, "structure": {"about": "In Å, from the slab's nearest atom, with z along the outward normal.", "cell_ang": [[12.576, 0.0, 0.0], [-6.288, 10.891, 0.0], [0.0, 0.0, 28.0]], "adsorbate": ["Si 0.53 -2.77 3.62", "C -0.03 -1.13 3.06", "H -1.08 -0.98 3.33", "H 0.08 -1.05 1.97", "H 0.57 -0.35 3.53", "Cl 0.32 -3.05 5.62", "Cl 2.43 -3.20 3.07", "Cl -0.74 -4.25 2.80"], "nearest_atoms_of_the_slab": ["O 0.00 0.00 0.00", "Al -0.68 -4.08 0.38", "O -0.94 -2.44 0.00", "O 1.62 -2.03 0.01", "Al -1.58 0.60 0.05", "Al 0.22 -1.50 -1.15", "O -1.96 -5.13 -0.01", "O 0.88 -4.65 -0.01", "O 3.53 -3.96 0.00", "Al 2.92 -0.96 0.10", "O -2.87 -0.49 0.00", "O 2.64 0.70 0.01", "Al 1.12 1.11 -0.86"]}}, "orbital_levels_from_the_vacuum_eV": {"about": "A thin slab's edges differ from a thick crystal's, and may be those of either face. An empty level within 1.2 eV of the vacuum is left out.", "r²SCAN+rVV10": {"clean_slab_over_the_whole_zone": {"highest_filled": -6.63, "lowest_empty": -1.29}, "free_adsorbate": {"highest_filled": -8.11}, "with_the_adsorbate_on_the_mesh": {"highest_filled": -6.34, "lowest_empty": -1.24, "shares_of_those_on_the_adsorbate": [0.0, 0.7]}}, "HSE06": {"clean_slab_over_the_whole_zone": {"highest_filled": -7.37}, "free_adsorbate": {"highest_filled": -8.78}, "with_the_adsorbate_on_the_mesh": {"highest_filled": -7.09, "shares_of_those_on_the_adsorbate": [0.0]}}}, "runs_below": "They are those on the slab with its adsorbate, and any that ran out of memory. The references' had like inputs, and are left out with their warnings. The first steps were stopped after six on purpose, which the DFT code can call a failure.", "run_times": ["relaxations with a learned potential, and not DFT (148 atoms): 33 s on one shared H100.", "search for poses with the learned potential PET-MAD-S 1.6.0 and D3 (148 atoms): 865 s on 16 vCPUs (Intel Xeon).", "r²SCAN+rVV10 first steps from several poses in the DFT code, 4 runs (148 atoms): 190 to 477 s each on 8 vCPUs (AMD EPYC, Intel Xeon).", "r²SCAN+rVV10 relaxation, 6 runs (148 atoms): 29 to 208 s each on 8 vCPUs (AMD EPYC, Intel Xeon).", "r²SCAN+rVV10 single point, 3 runs (148 atoms): 97 to 145 s each on 8 vCPUs (AMD EPYC).", "rev-vdW-DF2 and RPBE single points, 2 runs (148 atoms): 55 to 59 s each on 8 vCPUs (Intel Xeon).", "HSE06 single point, 2 runs (148 atoms): 13 s each on one H200.", "ωB97M-V single point, 2 runs (148 atoms): 18 to 19 s each on one H200."]}